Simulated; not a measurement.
{"fragment": "H", "formula": "H", "covered_by": "Si*, 18 in the cell, or 15.6 a nm²", "face": "NiSi₂(111)", "about": "Part of a network of reactions for the thermal atomic layer deposition of NiSi2 on itself. The slab was cut from the crystal at rev-vdW-DF2's lattice (a = 5.437 Å), and is 10.9 Å thick, with its lowest 50% of atoms held and Si outermost. In rev-vdW-DF2 it had the lowest surface energy of 18 endings of 9 low-index faces that aren't polar, each in its smallest cell, at chemical potentials midway between those of the film's equilibria with its two neighbouring solids. In rev-vdW-DF2's tests of this slab with Cl, CO and an adatom, a finer k-mesh than the energies' moved an energy of adsorption by up to 0.02 eV (2.5%), a wider cell (where the site was the same) by 0.009 eV (1.1%), and more held layers by 0.01 eV (1.2%), where the percentages are of those energies' mean size.", "method": "Plane-wave PAW DFT in our DFT code. rev-vdW-DF2 made the structures and vibrations, from starts that learned potentials proposed, and r²SCAN+rVV10, optB88-vdW and RPBE are single points on those structures. optB88-vdW is close kin to rev-vdW-DF2, so their agreement shows little. RPBE has no dispersion, so it binds large fragments too weakly, to the slab and to each other. A star marks what is adsorbed. Energies are electronic, with no zero-point energy unless they say so. PET-MAD ran with D3 dispersion. The slab is Ni36Si72, with its lowest 54 atoms held, in a cell of 1.15 nm² by 27.5 Å, with a dipole correction. Its k-mesh is 2×2 shifted for structures and 3×3 shifted for energies, which are extrapolated from a Gaussian smearing of 0.2 eV. Each energy had a search for lower electronic states. rev-vdW-DF2's also tested for a magnet, and the other methods have spin only where it found one. In a bond or a structure the slab's atoms are marked (s) and the layer's (l), and z is from the slab's highest atom under the layer alone. Atoms count as bonded within 1.22 times the sum of their covalent radii plus 0.1 Å, and hollows of different stacking aren't told apart. Wavenumbers are with the slab held still, so by the reduced mass the stretch of a bond to one of its atoms is too low, by up to about half where that atom is much the lighter. The layer is held still too, so the stretch of a heavy atom's bond to one of its light atoms can be several times too low. The layer serves as the surface. Its atoms stay near their places in the lowest arrangement found in which all touch the slab, and none of the slab's moves by over about 1.8 Å. Each energy is taken against that layer alone. Whatever the equation names is added to the whole layer. Whether such a layer would form, or last at a process's temperature, isn't tested here.", "the_layer_alone_in_rev-vdW-DF2": {"copies_by_their_bonds": {"Si to 1 Ni and 3 Si": 9, "Si to 1 Si": 9}, "contacts_of_bonding_length_between_copies": {"Si–Si": 27}}, "known_errors": ["Against 9 binding energies of H, O and small molecules on Ru, Rh and Ir, derived from measurements, the mean absolute error was 0.33 eV (29% of the mean size) in rev-vdW-DF2, 0.49 (43%) in r²SCAN+rVV10, 0.33 (29%) in optB88-vdW and 0.29 (25%) in RPBE. In rev-vdW-DF2, all of them were too strong. RPBE's error is mostly that of NH₃ and two alkanes, which it binds too weakly or not at all. In rev-vdW-DF2, 7 differences between them of over 0.2 eV (0.61 on average) were 25% off, and 100% had the right sign. So rev-vdW-DF2 missed our pass mark (0.2 eV and 25%, with differences under 50% off and 85% right in sign). Trends between faces are barely tested. No measured case had a halogen, a precursor or a large ligand, or was on Mo or a compound.", "That check is of clean faces. Among spectators only two values were checked, water's binding among O on Ru and CO's barrier to burning among O on Rh (with 0.44 of a layer, against the measured 0.5), and the mean absolute error was 0.18 eV (20% of the mean size) in rev-vdW-DF2, 0.33 (37%) in r²SCAN+rVV10, 0.18 (21%) in optB88-vdW and 0.27 (30%) in RPBE. These are too few for a pass.", "A lower arrangement may exist. A fragment that is no step's reactant has seldom had such a start.", "Of 161 random states and tops on covered faces, a search twice as long from another seed found one lower by over 0.1 eV for 29 (18%), by 1.12 eV at most, and only a higher one for 25. It found one for 1 of the 2 that had none.", "In 14 random cases with no spin in the narrower cells, VASP's r²SCAN+rVV10 gave the saddles' heights over their two ends within 0.008 eV of this program's on average (1.0% of their mean size), and 0.04 eV at worst."], "search": "The learned potential PET-MAD relaxed 32 starts. Another learned potential relaxed the lowest again, with more starts. DFT relaxed 2 of the proposed structures.", "reaction": "0.5 H2(g) → H*", "its_energy_eV": {"covered": {"rev-vdW-DF2": -0.15, "r²SCAN+rVV10": -0.18, "optB88-vdW": -0.17, "RPBE": -0.06, "range": "0.12 eV, 86% of their mean size (0.03 eV without RPBE)", "signs": "agree"}, "clean": {"rev-vdW-DF2": -0.28, "r²SCAN+rVV10": -0.42, "optB88-vdW": -0.3, "RPBE": -0.22}}, "rise_from_the_clean_face_eV": {"rev-vdW-DF2": 0.14, "r²SCAN+rVV10": 0.23, "optB88-vdW": 0.14, "RPBE": 0.16, "range": "0.09 eV, 54% of their mean size (0.09 eV without RPBE)", "signs": "agree"}, "in_rev-vdW-DF2": {"bonded": "H to 1 Si", "bonded_on_the_clean_face": "H to 1 Si", "bonds_to_the_slab_Å": {"H1–Si(l)": [1.51]}, "bader_charge_e": -0.6, "work_function_eV": {"the_layer_alone": 4.77, "with_it": 4.7}, "wavenumbers_cm-1": "509 513 1978", "structure_Å": "H1 0.00 0.00 4.07; Si(l) 0.00 0.00 2.56"}, "run_times": ["a search for a fragment's layers with the learned potential PET-MAD (129 atoms): 3,088 s on 16 vCPUs (AMD EPYC).", "anneals by molecular dynamics, and relaxations with a learned potential, and not DFT (126 atoms): 99 s on one shared H100.", "relaxations with a learned potential, and not DFT, 2 runs (126 to 127 atoms): 1 to 5 s each on one shared H100.", "rev-vdW-DF2 relaxation of a slab in our DFT code, 3 runs (126 to 127 atoms): 74 to 109 s each on 16 vCPUs (AMD EPYC).", "rev-vdW-DF2 single point on a slab in our DFT code, with a search for lower electronic states, 3 runs (126 to 127 atoms): 58 to 525 s each on 16 vCPUs (AMD EPYC).", "a search for a fragment's poses with the learned potential PET-MAD (127 atoms): 108 s on 16 vCPUs (AMD EPYC).", "r²SCAN+rVV10 single point on a slab in our DFT code, with a search for lower electronic states, 2 runs (126 to 127 atoms): 252 to 416 s each on 16 vCPUs (AMD EPYC).", "optB88-vdW single point on a slab in our DFT code, with a search for lower electronic states, 2 runs (126 to 127 atoms): 59 to 95 s each on 16 vCPUs (AMD EPYC).", "RPBE single point on a slab in our DFT code, with a search for lower electronic states, 2 runs (126 to 127 atoms): 57 to 74 s each on 16 vCPUs (AMD EPYC).", "rev-vdW-DF2 force constants of an adsorbate by finite differences in our DFT code (127 atoms): 93 s on 16 vCPUs (AMD EPYC)."]}